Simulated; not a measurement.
{"formula": "CaGeO2(OH)2", "space_group": "Cc", "property": "refractive index and optical absorption", "method": {"name": "r²SCAN by independent particles, moved to HSE06's gap, without excitons, local fields, phonons or spin–orbit coupling", "program": "dft", "known_error": "In our tests on 54 crystals with direct gaps over 1.2 eV, it missed the refractive index measured below the gap by 3% on average, while Abbe numbers were about a quarter too high, and absorption near the edge was often only half the measured."}, "notes": ["The remaining notes are on the crystal's structure and ground state.", "The gap in r²SCAN is typically 20 to 30% too narrow, by our tests."], "structure": {"cell": {"a": 6.516, "b": 10.146, "c": 5.971, "beta": 122.04}, "sites": [["Ca", "4a", 0, 0.11, 0], ["Ge", "4a", 0.0027, 0.3806, 0.5082], ["O", "4a", 0.0985, 0.2437, 0.3949], ["O", "4a", 0.2152, 0.0698, 0.7662], ["O", "4a", 0.2273, 0.4982, 0.6141], ["O", "4a", 0.4782, 0.1809, 0.2753], ["H", "4a", 0.0761, 0.3855, 0.922], ["H", "4a", 0.1465, 0.1726, 0.5335]], "relaxed_in": "r²SCAN", "starting_structure": "a guess, made by putting other elements into another crystal's structure, and relaxing or resizing it with learned potentials"}, "values": {"refractive_index_at_long_wavelengths": 1.69, "electronic_permittivity": 2.86, "refractive_index_at_589_nm": 1.71, "refractive_index_at_589_nm_by_polarisation": {"at 24° from c": 1.7, "along b": 1.71, "at 57° from a": 1.72}, "birefringence_at_long_wavelengths": 0.024, "birefringence_at_589_nm": 0.025, "abbe_number": 58, "onset_of_direct_absorption_at_1_per_μm_eV": 6.05, "onset_above_band_gap_eV": 0.23, "onset_of_direct_absorption_at_10_per_μm_eV": 6.81, "direct_absorption_at_589_nm_per_μm": 0, "efficiency_of_an_ideal_solar_cell_0.5_μm_thick_by_direct_absorption_percent": 0.0}, "ground_state": {"method": "r²SCAN", "program": "dft", "energy_above_hull_meV_per_atom": 0, "magnetic_order": "none"}, "notes_on_the_results": {"notes": ["Every transition is moved up by 1.16 eV, which makes the least direct gap 5.86 eV, as in HSE06. The band gap in HSE06 is 5.82 eV, and without phonons nothing is absorbed between the two.", "The transition across r²SCAN's least direct gap, at Γ, is weak: its Kane energy 2|p|²/m is 0.94 eV, as a mean over polarisations. The first transition at that point whose mean Kane energy is 1 eV or more lies 0.29 eV higher.", "Some polarisation reaches 1 per μm at 5.89 eV, and at 6.16 eV all of them do, a spread of 0.27 eV. The first polarisation lies at 5° from c and the last perpendicular to the bc plane, 86° apart.", "Up to 13 eV, the mean ε₂, smoothed by 0.1 eV, has peaks of 1.7 at 8.2 eV, 3.7 at 10.7 eV and 3.1 at 12.0 eV.", "The onsets share the error of HSE06's gap. In our tests on crystals other than halides to which it gave 4 to 6 eV, HSE06 missed 14 measured band gaps by 0.4 eV on average, nearly always too narrow, and 28 edges of absorption by as much, either way."]}, "run_times": {"this_property": ["HSE06 single point with band energies (16 atoms, 36 k-points, bands at 5 k-points): 21 s on 16 vCPUs (Intel Xeon).", "r²SCAN single point with independent-particle optics (16 atoms, 96 k-points, 48-point k-mesh for the optics, 101 bands, k·p interpolation between the k-points): 49 s on 4 vCPUs (Intel Xeon).", "r²SCAN single point with independent-particle optics (16 atoms, 96 k-points, 1 k-point for the optics, 38 empty bands): 14 s on 4 vCPUs (AMD EPYC).", "Together these used 9.8 vCPU-minutes."]}}